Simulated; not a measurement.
{"formula": "SrPd4O8", "space_group": "R-3m", "property": "electronic permittivity and Born charges", "method": {"name": "HSE06 perturbation theory, with the ions held, on the structure from r²SCAN, in its magnetic order and averaged over that order's domains", "program": "dft", "known_error": "In our tests of HSE06 on 15 magnetic insulators, beside four in which it gave no value or didn't finish, the electronic permittivity was typically 6% from the measured one, and no crystal's mean error was much over 10%, except in two compounds of Eu, whose values were 20 and 51% too high, but no tested crystal had a moment on a 4d or 5d metal."}, "notes": ["The indices and the reflectance, at normal incidence, hold well below the gap and above the vibrations, and the polarisability is by Clausius and Mossotti's relation. A single permittivity is a mean over directions, and the single index and the reflectance follow from the mean electronic permittivity. The principal indices are listed lowest first, and the birefringence is their spread.", "Tensors have x along a and y in the plane of a and b, and a Born tensor is that of the atom at its site's listed position, with a row for each direction of the field. An element's sites are numbered in the structure's order.", "The structure's stability wasn't tested in HSE06.", "The remaining notes are on the crystal's structure and ground state.", "r²SCAN can choose the wrong magnetic order, or give one to a crystal that really has none."], "caution": "Some of these results are doubtful; see the notes after them.", "values": {"electronic_permittivity": 5.59, "refractive_index": 2.36, "principal_refractive_indices": [1.651, 2.65, 2.65], "birefringence": 0.999, "reflectance_below_the_gap": 0.165, "electronic_polarisability_Å3_per_formula_unit": 28.6, "electronic_permittivity_tensor": [[7.02, 0, 0], [0, 7.02, 0], [0, 0, 2.73]], "born_charges_e": [{"site": "Sr", "mean": 2.54, "tensor": [[1.69, 0, 0], [0, 1.69, 0], [0, 0, 4.25]]}, {"site": "Pd1", "mean": 2.43, "tensor": [[3.31, 0, 0], [0, 3.31, 0], [0, 0, 0.66]]}, {"site": "Pd2", "mean": 3.56, "tensor": [[3.33, 0, 0], [0, 6.57, -1.14], [0, -0.39, 0.77]]}, {"site": "O1", "mean": -1.99, "tensor": [[-2.78, 0, 0], [0, -2.78, 0], [0, 0, -0.4]]}, {"site": "O2", "mean": -1.94, "tensor": [[-1.9, -0.83, -0.09], [-0.83, -2.86, 0.05], [-0.12, 0.07, -1.07]]}]}, "structure": {"cell": {"a": 6.192, "c": 17.914}, "sites": [["Sr", "3a", 0, 0, 0], ["Pd", "3b", 0, 0, 0.5], ["Pd", "9d", 0.5, 0, 0.5], ["O", "6c", 0, 0, 0.2213], ["O", "18h", 0.1535, 0.8465, 0.108]], "relaxed_in": "r²SCAN", "starting_structure": "a calculated one from the Alexandria database"}, "ground_state": {"method": "r²SCAN", "program": "dft", "energy_above_hull_meV_per_atom": 70, "magnetic_order": "antiferromagnetic"}, "notes_on_the_results": {"notes": ["Where the gap without exact exchange is narrow or closed, as it is here, HSE06's electronic permittivity can be far off.", "The remaining notes are on the crystal's structure and ground state.", "Without a U, the gap in r²SCAN of a compound with moments on an open d shell can be several times too narrow."]}, "run_times": {"this_property": ["HSE06 single point (26 atoms, 24 k-points, spin-polarised): 1.9 min on 16 vCPUs (Intel Xeon).", "HSE06 DFPT permittivity and Born charges with their ground state (26 atoms, 24 k-points, further k-points of its own for the field's response, spin-polarised): 25 min on 32 vCPUs (Intel Xeon).", "Together these used 14 vCPU-hours."]}}